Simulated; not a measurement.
{"formula": "Rb2ZrTe3", "space_group": "P2_1/c", "property": "band gap", "method": {"name": "HSE06, without phonons or spin–orbit coupling, but for the values that name the coupling", "program": "dft", "known_error": "In our tests on 27 semiconductors to which it gave under 1 eV, HSE06 missed the measured gap by 0.2 eV on average."}, "notes": ["The change that spin–orbit coupling makes to the gap is from HSE06 made self-consistent with it.", "In our tests on 16 gaps under 4 eV, HSE06 with the coupling was 0.2 eV narrower than measured on average, and it can be 1 eV narrower in an ionic crystal.", "Coordinates of k are in the reciprocal axes of the conventional cell."], "caution": "The crystal's structure or ground state is in some doubt; see the notes after the results.", "structure": {"cell": {"a": 9.951, "b": 14.031, "c": 6.978, "beta": 110.76}, "sites": [["Rb", "4e", 0.0955, 0.1289, 0.1327], ["Rb", "4e", 0.346, 0.0578, 0.6897], ["Zr", "4e", 0.2929, 0.7461, 0.3072], ["Te", "4e", 0.0865, 0.647, -0.032], ["Te", "4e", 0.2746, 0.5848, 0.5714], ["Te", "4e", 0.4775, 0.1808, 0.3074]], "relaxed_in": "r²SCAN+rVV10", "starting_structure": "a calculated one from the Materials Project"}, "values": {"band_gap_eV": 0.77, "gap_type": "indirect", "valence_top_at": "zone-boundary point k = (0.5, 0, 0)", "conduction_bottom_at": "Γ", "least_direct_gap_eV": 0.8, "least_direct_gap_at": "zone-boundary point k = (0.5, 0, 0)", "band_gap_with_spin_orbit_eV": 0.68, "gap_type_with_spin_orbit": "direct, or nearly so", "least_direct_gap_with_spin_orbit_eV": 0.68}, "ground_state": {"method": "r²SCAN+rVV10", "program": "dft", "energy_above_hull_meV_per_atom": 0, "band_gap_eV": 0.52, "band_gap_with_spin_orbit_eV": 0.45, "magnetic_order": "none"}, "notes_on_the_results": {"notes": ["The remaining notes are on the crystal's structure and ground state.", "Learned potentials relaxed some other structures of this formula and put them higher, and DFT didn't calculate them, so one may still be lower."]}, "run_times": {"this_property": ["HSE06 single point with band energies, 2 runs (24 atoms): 19 s (6 k-points, bands at 1 k-point) and 40 s (8 k-points, bands at 7 k-points) on 32 vCPUs (AMD EPYC).", "HSE06+SOC single point with band energies (24 atoms, 6 k-points, bands at 1 k-point): 2.0 min on 32 vCPUs (AMD EPYC).", "Together these used 95 vCPU-minutes."]}}